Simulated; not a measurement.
{"material": "amorphous SiO₂/largely crystalline HfO₂ with an oxide layer of 75% Po and 25% Lu", "family": "dipole layers between amorphous silica and largely crystalline hafnia", "design": {"dopant": "Lu", "codopant": "Po", "share": 75}, "added_cations_1e14_per_cm2": {"Lu": 1.81, "Po": 5.44}, "method": "Learned potentials made this structure. NEP89 quenched the two films, and PET-MAD relaxed them, and then, with every mass set to 25 u, melted the middle of the stack at 5000 K, held it at 3200 K for 4.5 ps, cooled it to 1400 K in 9 ps and then to 100 K, and relaxed it. r²SCAN at 500 eV (PAW, Γ point, dipole correction) then relaxed it for up to 12 steps, towards 0.12 eV/Å. Atoms tagged 0 stayed where the potentials put them, and those tagged 2 moved as one body. The undoped stacks' and crystalline oxides' values were calculated beforehand in the DFT code, with the same PAW files. A threshold shift is the vacuum step of a blank, which is the same stack with a layer of HfO₂, less this stack's.", "check_against_measurements": "This method missed its check: for six elements, differences between mean shifts were 0.32 V off, where 0.25 was allowed and predicting no change gives 0.44. That supports a large change's direction, and not its size. The other quantities are unchecked. No measured shift was compared for Lu. No measured shift was compared for Po.", "limits": "There is no silicon channel, gate metal or fixed charge, and the layer was put at the interface by hand. The potentials have no explicit long-range electrostatics. PET-MAD's energies favour large dipoles more than r²SCAN's do, so it probably exaggerates differences between layers. The slab's free faces can set its gap. The melt's height is fixed by an assumed volume for each oxide, which the added thickness mostly repeats.", "note": "This is one small glass. Its step scatters from glass to glass by 0.6 to 1.2 V, depending on the layer, so only the mean of many is a prediction. A state's shares are as the DFT code divides it among the atoms, and another division would give other shares.", "zero_of_the_shifts": "The blank only adds HfO₂ to HfO₂, which should shift nothing, yet its vacuum step lies 0.26 ± 0.05 V from that of the stack with no layer, for an unknown cause. So the zero of these shifts is unsure by about that much, and those from the blank were mostly more negative than the measured ones.", "threshold_shift_of_all_cells_V": {"mean": -0.796, "standard_error": 0.071, "cells": 125, "mean_from_the_stack_with_no_layer": -0.527}, "r2SCAN": {"vacuum_step_hafnia_less_silica_eV": -0.39, "slab_gap_eV": 2.78, "highest_filled_state_shares": {"O": 0.96, "Si": 0.0, "Hf": 0.04, "Po": 0.0, "Lu": 0.0}, "lowest_empty_state_shares": {"O": 0.46, "Si": 0.0, "Hf": 0.05, "Po": 0.48, "Lu": 0.0}, "threshold_shift_V": -0.384, "largest_force_left_eV_per_angstrom": 0.27, "dopants": {"Lu": {"effective_coordination_number": 5.68, "oxygen_bond_angstrom": 2.25, "share_of_its_oxygens_on_Si": 0.67, "share_of_its_oxygens_on_Hf": 0.42}, "Po": {"effective_coordination_number": 3.47, "oxygen_bond_angstrom": 2.063, "share_of_its_oxygens_on_Si": 0.33, "share_of_its_oxygens_on_Hf": 0.56}}, "Si_O_Si_bridges": 41, "oxygens_on_one_Si": 14, "O_O_bonds": 0}, "structure_from_the_learned_potentials": {"cell_angstrom": [10.5, 10.5, 29.0], "elements": "O O O O O O Si O O O O Si O Si O O O O O O Si Si O O O Si O O Si Si O O Si O O O Si Si O O O Si O Si O Si O O O O O Si Si Si O O Si Si O Si O Si O Si O O O Si O O O Si O O O Hf O O O Hf Hf Hf O O O Hf Hf O O O O O O O O O O O Hf O O Hf O Hf O Hf O O Hf Hf O O Hf O O Hf Hf Hf O O O O O Hf Hf Hf O O O O O O Hf O O O Hf Hf O O Hf Hf O O O O O O Po Lu Po O O Po O O Lu O O O O Po O O Po O Po", "tags": "10001101011011010100010001101011110100110100101110011000110110110010001012112222121121221212222111111221211221212112211222212111121221121112221211111111111111111111111", "positions_angstrom": [[10.225, 8.43, 14.16], [0.661, 9.747, 8.012], [6.392, 0.08, 5.747], [7.056, 6.276, 7.637], [8.96, 1.313, 11.686], [6.552, 4.452, 9.47], [3.548, 4.322, 8.259], [3.232, 0.19, 11.536], [1.014, 5.761, 5.389], [2.203, 8.758, 10.074], [8.094, 9.959, 13.515], [2.032, 4.522, 5.688], [7.192, 9.276, 20.068], [6.39, 9.57, 9.785], [0.21, 8.219, 5.894], [8.667, 2.126, 9.295], [8.786, 9.761, 6.737], [3.422, 5.355, 9.496], [6.623, 9.384, 8.161], [3.448, 2.837, 8.906], [7.683, 5.137, 8.568], [9.158, 9.528, 14.699], [4.848, 4.446, 7.289], [6.923, 8.059, 5.812], [3.56, 4.6, 5.036], [10.185, 6.355, 9.394], [4.724, 3.989, 11.256], [0.083, 6.417, 7.8], [0.735, 9.216, 9.519], [8.781, 2.547, 7.761], [3.578, 3.824, 19.535], [2.258, 4.411, 11.83], [3.41, 9.886, 10.181], [5.519, 5.299, 18.08], [0.452, 0.403, 5.634], [0.612, 2.646, 10.77], [10.4, 6.648, 6.19], [6.131, 1.59, 6.314], [0.412, 5.29, 10.37], [5.508, 9.475, 13.146], [1.228, 3.154, 5.239], [0.689, 4.123, 11.516], [7.602, 1.926, 6.874], [0.953, 1.858, 6.2], [10.341, 7.912, 9.883], [5.069, 4.354, 5.683], [8.64, 5.953, 9.57], [4.845, 9.179, 10.011], [7.007, 2.794, 11.355], [2.431, 1.623, 6.809], [10.278, 2.245, 7.254], [0.091, 1.252, 11.398], [7.818, 1.675, 10.585], [3.51, 1.493, 8.002], [5.62, 2.829, 5.362], [5.017, 1.381, 7.468], [5.865, 2.65, 14.561], [6.283, 4.166, 11.043], [8.871, 6.285, 5.704], [3.538, 5.063, 11.105], [0.254, 10.487, 10.397], [7.275, 6.494, 6.045], [6.895, 5.366, 11.947], [6.975, 8.979, 12.708], [2.263, 4.556, 7.3], [8.531, 4.134, 7.629], [6.725, 0.625, 10.075], [10.399, 9.663, 6.566], [6.222, 5.468, 5.29], [3.064, 0.186, 8.811], [7.366, 7.564, 13.371], [7.186, 9.444, 6.626], [4.146, 7.524, 16.541], [4.116, 10.214, 23.952], [4.058, 1.188, 20.294], [9.3, 0.117, 19.81], [9.352, 2.568, 21.95], [7.612, 7.774, 23.906], [7.618, 10.217, 23.954], [5.863, 3.815, 23.534], [6.226, 7.619, 19.74], [7.615, 1.157, 22.429], [1.441, 9.278, 17.219], [9.778, 8.856, 19.215], [4.113, 2.521, 23.901], [4.166, 1.859, 16.71], [4.118, 6.402, 22.428], [9.365, 0.038, 22.14], [0.624, 0.919, 12.884], [4.112, 4.965, 23.96], [7.596, 1.207, 20.203], [2.358, 2.561, 21.949], [0.618, 4.961, 23.964], [9.36, 7.815, 21.949], [5.867, 0.038, 22.137], [5.774, 2.308, 18.364], [9.767, 1.088, 18.052], [2.36, 7.706, 19.131], [2.444, 5.63, 19.687], [8.243, 3.693, 18.919], [8.507, 2.689, 16.005], [5.868, 9.066, 23.526], [5.861, 2.565, 21.946], [0.478, 7.656, 18.404], [7.613, 4.966, 23.964], [8.018, 2.111, 17.713], [5.396, 3.527, 15.884], [0.608, 2.519, 23.905], [9.362, 3.816, 23.539], [9.438, 5.095, 19.658], [5.867, 5.286, 22.144], [4.692, 8.946, 19.458], [7.615, 6.405, 22.434], [6.646, 7.791, 17.762], [4.705, 2.465, 13.486], [2.369, 9.063, 23.527], [0.619, 6.399, 22.432], [5.757, 0.248, 19.519], [7.171, 0.157, 17.788], [2.374, 7.81, 21.942], [7.608, 2.523, 23.907], [4.122, 7.772, 23.9], [9.366, 5.289, 22.152], [3.399, 8.799, 17.829], [4.115, 1.152, 22.427], [4.534, 5.375, 16.354], [4.581, 0.008, 17.578], [7.702, 6.173, 20.254], [0.588, 1.035, 20.342], [0.623, 7.77, 23.898], [5.74, 1.18, 15.374], [2.366, 5.283, 22.142], [9.366, 9.068, 23.532], [4.342, 6.225, 20.302], [0.559, 6.404, 20.249], [0.616, 10.21, 23.957], [1.05, 0.786, 16.551], [2.167, 2.274, 19.826], [0.986, 3.957, 19.658], [2.363, 0.035, 22.138], [0.614, 1.151, 22.431], [2.364, 3.815, 23.534], [2.321, 1.555, 17.958], [5.868, 7.814, 21.942], [3.108, 3.724, 16.591], [5.71, 5.912, 14.766], [9.957, 0.344, 15.212], [7.19, 8.876, 11.059], [7.489, 5.567, 13.854], [9.5, 2.318, 14.143], [6.499, 9.264, 16.439], [0.681, 2.644, 15.657], [2.86, 0.908, 15.514], [5.665, 4.017, 19.652], [9.842, 6.042, 17.985], [2.129, 5.788, 17.651], [4.012, 0.499, 13.481], [7.228, 3.291, 13.929], [4.067, 6.427, 11.819], [2.633, 9.246, 13.943], [8.463, 8.812, 15.97], [3.623, 7.192, 13.681], [1.712, 7.018, 12.951], [2.972, 5.538, 14.88], [1.369, 4.627, 16.037], [10.262, 3.987, 12.846], [1.062, 8.975, 12.711]]}, "structure_after_r2SCAN": {"cell_angstrom": [10.5, 10.5, 29.0], "elements": "O O O O O O Si O O O O Si O Si O O O O O O Si Si O O O Si O O Si Si O O Si O O O Si Si O O O Si O Si O Si O O O O O Si Si Si O O Si Si O Si O Si O Si O O O Si O O O Si O O O Hf O O O Hf Hf Hf O O O Hf Hf O O O O O O O O O O O Hf O O Hf O Hf O Hf O O Hf Hf O O Hf O O Hf Hf Hf O O O O O Hf Hf Hf O O O O O O Hf O O O Hf Hf O O Hf Hf O O O O O O Po Lu Po O O Po O O Lu O O O O Po O O Po O Po", "tags": "10001101011011010100010001101011110100110100101110011000110110110010001012112222121121221212222111111221211221212112211222212111121221121112221211111111111111111111111", "positions_angstrom": [[10.5, 8.421, 14.076], [0.661, 9.747, 8.012], [6.392, 0.08, 5.747], [7.056, 6.276, 7.637], [9.024, 1.237, 11.635], [6.544, 4.432, 9.433], [3.548, 4.322, 8.259], [3.282, -0.065, 11.583], [1.014, 5.761, 5.389], [2.243, 8.67, 9.965], [8.286, 9.851, 13.433], [2.032, 4.522, 5.688], [7.511, 9.19, 19.967], [6.429, 9.523, 9.78], [0.21, 8.219, 5.894], [8.684, 2.046, 9.265], [8.786, 9.761, 6.737], [3.434, 5.364, 9.482], [6.623, 9.384, 8.161], [3.448, 2.837, 8.906], [7.683, 5.137, 8.568], [9.376, 9.452, 14.609], [4.848, 4.446, 7.289], [6.923, 8.059, 5.812], [3.56, 4.6, 5.036], [10.184, 6.36, 9.389], [4.722, 3.89, 11.174], [0.083, 6.417, 7.8], [0.764, 9.186, 9.504], [8.781, 2.547, 7.761], [3.837, 3.724, 19.433], [2.295, 4.42, 11.812], [3.441, 9.793, 10.124], [5.821, 5.124, 17.943], [0.452, 0.403, 5.634], [0.624, 2.661, 10.747], [10.4, 6.648, 6.19], [6.131, 1.59, 6.314], [0.437, 5.303, 10.352], [5.735, 9.215, 13.142], [1.228, 3.154, 5.239], [0.728, 4.137, 11.487], [7.602, 1.926, 6.874], [0.953, 1.858, 6.2], [10.332, 7.916, 9.884], [5.069, 4.354, 5.683], [8.645, 5.937, 9.58], [4.886, 9.112, 9.976], [7.098, 2.78, 11.297], [2.431, 1.623, 6.809], [10.278, 2.245, 7.254], [0.152, 1.247, 11.383], [7.862, 1.612, 10.573], [3.51, 1.493, 8.002], [5.62, 2.829, 5.362], [5.017, 1.381, 7.468], [6.147, 2.484, 14.406], [6.282, 4.096, 10.995], [8.871, 6.285, 5.704], [3.592, 5.031, 11.075], [0.397, 10.464, 10.421], [7.275, 6.494, 6.045], [6.869, 5.277, 11.936], [7.22, 8.818, 12.63], [2.263, 4.556, 7.3], [8.531, 4.134, 7.629], [6.722, 0.574, 10.137], [10.399, 9.663, 6.566], [6.222, 5.468, 5.29], [3.064, 0.186, 8.811], [7.809, 7.413, 13.166], [7.186, 9.444, 6.626], [4.392, 7.408, 16.458], [4.392, 10.114, 23.85], [4.338, 1.104, 20.19], [9.574, -0.033, 19.757], [9.628, 2.467, 21.849], [7.888, 7.674, 23.805], [7.894, 10.117, 23.853], [6.14, 3.715, 23.433], [6.515, 7.553, 19.665], [7.891, 1.056, 22.328], [1.723, 9.206, 17.136], [10.112, 8.757, 19.112], [4.39, 2.421, 23.8], [4.409, 1.78, 16.631], [4.394, 6.301, 22.327], [9.641, -0.063, 22.039], [0.722, 0.967, 12.857], [4.389, 4.864, 23.858], [7.878, 1.116, 20.069], [2.634, 2.461, 21.847], [0.895, 4.861, 23.862], [9.636, 7.715, 21.847], [6.143, -0.062, 22.035], [6.033, 2.219, 18.277], [10.045, 0.962, 17.975], [2.659, 7.544, 18.998], [2.7, 5.504, 19.606], [8.458, 3.604, 18.923], [8.724, 2.682, 16.048], [6.144, 8.966, 23.425], [6.137, 2.464, 21.844], [0.744, 7.49, 18.295], [7.89, 4.866, 23.862], [8.268, 2.02, 17.732], [5.609, 3.393, 15.669], [0.885, 2.419, 23.803], [9.638, 3.716, 23.437], [9.668, 5.014, 19.6], [6.143, 5.185, 22.043], [4.982, 8.863, 19.359], [7.891, 6.304, 22.332], [6.885, 7.684, 17.668], [5.067, 2.289, 13.249], [2.645, 8.963, 23.425], [0.895, 6.298, 22.33], [6.02, 0.176, 19.417], [7.42, 0.057, 17.668], [2.65, 7.71, 21.84], [7.884, 2.423, 23.805], [4.398, 7.672, 23.798], [9.643, 5.189, 22.05], [3.664, 8.697, 17.749], [4.391, 1.052, 22.325], [4.928, 5.296, 16.213], [4.821, -0.087, 17.465], [7.919, 6.061, 20.17], [0.874, 0.911, 20.243], [0.9, 7.669, 23.797], [5.948, 1.027, 15.227], [2.643, 5.183, 22.04], [9.642, 8.968, 23.43], [4.628, 6.076, 20.186], [0.821, 6.303, 20.145], [0.893, 10.11, 23.856], [1.246, 0.698, 16.55], [2.425, 2.179, 19.748], [1.242, 3.839, 19.581], [2.639, -0.065, 22.036], [0.89, 1.051, 22.33], [2.641, 3.715, 23.433], [2.584, 1.486, 17.864], [6.144, 7.714, 21.84], [3.405, 3.716, 16.561], [6.17, 5.876, 14.733], [10.131, 0.279, 15.173], [7.3, 8.79, 10.968], [7.809, 5.435, 13.673], [9.703, 2.283, 14.194], [6.751, 9.15, 16.361], [0.901, 2.598, 15.68], [3.093, 0.927, 15.408], [5.909, 3.94, 19.59], [9.963, 5.98, 17.939], [2.119, 5.684, 17.58], [4.288, 0.366, 13.502], [7.554, 3.109, 13.858], [4.232, 6.346, 11.774], [2.868, 9.186, 14.026], [8.665, 8.691, 15.842], [3.861, 7.138, 13.599], [1.97, 7.055, 12.864], [3.33, 5.474, 14.757], [1.702, 4.538, 15.92], [10.308, 4.034, 12.827], [1.366, 9.02, 12.702]]}, "run_times": ["melt and quench of 2 cells with the learned potential PET-MAD, 64 runs (167 atoms): 2,198 to 5,566 s each on 4 vCPUs (AMD EPYC, Intel Xeon).", "r²SCAN relaxation, 126 runs (167 atoms): 464 to 2,508 s each on 16 vCPUs (AMD EPYC, Intel Xeon).", "HSE06 single point, 4 runs (167 atoms): 649 to 1,400 s each on 16 vCPUs (AMD EPYC, Intel Xeon)."]}